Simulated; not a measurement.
{"formula": "AmTa2O7", "space_group": "C2/m", "property": "band gap", "method": {"name": "HSE06, without phonons or spin–orbit coupling", "program": "our DFT code", "known_error": "We have no test on such magnets, and in our tests on four magnetic dioxides of actinides HSE06 missed the measured gap by 0.3 eV on average."}, "notes": ["The least direct gap is taken within one spin.", "With americium this gap may depend on the code: in our one test, of its diiodide, VASP's was 0.4 eV narrower than our DFT code's.", "HSE06's band edges were sought on its k-mesh, at points where the ground state's bands lie at or near their edges, and where its own levels pointed to a narrower gap. So a place that symmetry doesn't fix is usually taken from those bands, and is only rough.", "Spin–orbit coupling, which is left out, splits a partly filled f shell, and may change this gap markedly.", "Coordinates of k are in the reciprocal axes of the conventional cell.", "The remaining notes are on the crystal's structure and ground state.", "Nearly all the compounds of Am from which the hull is built are copies of like elements' compounds, so a missing competing phase is likelier than usual.", "A partly filled 5f shell has several states in r²SCAN, and a calculation can end in one that is up to 0.1 eV per atom above the lowest, with another gap and another ranking of the magnetic orders. In our tests against measurement, r²SCAN bound trivalent americium too weakly, by about 0.8 eV for each Am atom, and tetravalent by 0.4. So it can make americium divalent where it really isn't.", "r²SCAN puts the filled 5f levels of americium too high and the empty ones too low, so the real gap may be much wider than r²SCAN's, as it was by 1.5 to 2 eV in our tests of three dioxides.", "r²SCAN can choose the wrong magnetic order, or give one to a crystal that really has none."], "caution": "The crystal's structure or ground state is in some doubt; see the notes after the results.", "values": {"band_gap_eV": 1.71, "gap_type": "indirect", "valence_top_at": "zone-boundary point k = (0, 0, 0.5)", "conduction_bottom_at": "near k = (0, 0.51, 0.02)", "least_direct_gap_eV": 1.99, "least_direct_gap_at": "near k = (1, 0.47, 0)", "band_gap_with_spin_orbit_eV": null}, "structure": {"cell": {"a": 15.692, "b": 3.809, "c": 8.177, "beta": 96.82}, "sites": [["Am", "4i", 0.1935, 0, 0.1711], ["Ta", "4i", 0.3927, 0, 0.524], ["Ta", "4i", 0.4286, 0, 0.1286], ["O", "4i", 0.0918, 0, 0.8911], ["O", "4i", 0.1077, 0, 0.4233], ["O", "4i", 0.3005, 0, 0.6671], ["O", "4i", 0.3035, 0, 0.9888], ["O", "4i", 0.3331, 0, 0.3068], ["O", "4i", 0.4446, 0, 0.8869], ["O", "4i", 0.4851, 0, 0.3599]], "relaxed_in": "r²SCAN", "starting_structure": "a guess, made by putting other elements into another crystal's structure, with its cell estimated from like compounds, by learned potentials and a fit to DFT's volumes"}, "ground_state": {"method": "r²SCAN", "program": "our DFT code", "energy_above_hull_meV_per_atom": 22, "band_gap_eV": 0.3, "band_gap_with_spin_orbit_eV": 0.39, "magnetic_order": "ferromagnetic", "kind_of_order_is_decided_in_this_method": false}, "notes_on_the_results": {"notes": ["Both edges belong to the majority spin.", "HSE06 with spin–orbit coupling isn't set up here for magnets. The change that the coupling makes in r²SCAN would leave a gap of 1.80 eV, but what it does to this partly filled shell there needn't hold in HSE06.", "The remaining notes are on the crystal's structure and ground state.", "The ground state's moments on americium are the spins alone, without the orbital moments that spin–orbit coupling brings. The real moments on americium, and their order, may be quite different, or they may vanish.", "The magnetic order is undecided, since the lowest states are too close to rank with confidence."]}, "run_times": {"this_property": ["Our DFT code, HSE06 single point with band energies, 2 runs (20 atoms, 36 k-points, bands at 6 k-points, spin-polarised): 7.7 to 8.2 min each on 16 vCPUs (Intel Xeon).", "Our DFT code, PBEsol+U single point, 2 runs (20 atoms, 10 k-points, spin-polarised): 22 to 44 s each on 4 vCPUs (Intel Xeon).", "Our DFT code, PBEsol+U search for the lowest filling of the orbitals (20 atoms, 10 k-points, spin-polarised, light settings): 2.1 min on 4 vCPUs (Intel Xeon).", "Together these used 4.4 vCPU-hours."]}}